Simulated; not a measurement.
{"formula": "Cs2Li2PuS4", "space_group": "C2/m", "property": "Bader charges", "method": {"name": "r²SCAN+rVV10, with Bader's analysis of the density", "program": "our DFT code", "known_error": "In our tests on over 100 crystals, our DFT code's and VASP's mean charges of an element differed by 0.01 e in the median, and by about 0.3 e at most, in perchlorates, where our DFT code's match a calculation with all the electrons."}, "notes": ["Sites are numbered by element in the order of the structure's list, and are given only where an element's atoms differ by 0.05 e or more.", "A Bader charge is not an oxidation state: in a salt it's usually smaller, and in an alloy it also counts how the atoms share the space.", "Our own script averages the atoms' charges, and gives any maximum of the density on a bond between two like atoms of a non-metal or metalloid to those atoms.", "The values leave out spin–orbit coupling.", "The remaining notes are on the crystal's structure and ground state.", "A partly filled 5f shell has several states in r²SCAN, and a calculation can end in one that is up to 0.1 eV per atom above the lowest, with another gap and another ranking of the magnetic orders.", "r²SCAN puts the filled 5f levels of plutonium too high and the empty ones too low, so the real gap may be much wider than r²SCAN's.", "With spin–orbit coupling a gap in r²SCAN+rVV10 is usually too narrow, so it needn't be nearer the real one than the gap without.", "r²SCAN+rVV10 can choose the wrong magnetic order, or give one to a crystal that really has none."], "caution": "The crystal's structure or ground state is in some doubt; see the notes after the results.", "values": {"mean_charges_e": {"Cs": 0.79, "Li": 0.87, "Pu": 1.97, "S": -1.32}, "charges_of_unlike_sites_e": {"S1": -1.4, "S2": -1.25}, "mean_basin_volumes_Å3": {"Cs": 36.0, "Li": 3.5, "Pu": 19.0, "S": 33.3}}, "structure": {"cell": {"a": 14.944, "b": 4.147, "c": 7.87, "beta": 108.49}, "sites": [["Cs", "4i", 0.14, 0, 0.5625], ["Li", "4i", 0.3198, 0, 0.015], ["Pu", "2a", 0, 0, 0], ["S", "4i", 0.1887, 0, 0.1458], ["S", "4i", 0.4824, 0, 0.2143]], "relaxed_in": "r²SCAN+rVV10", "starting_structure": "a calculated one from the Alexandria database"}, "ground_state": {"method": "r²SCAN+rVV10", "program": "our DFT code", "energy_above_hull_meV_per_atom": 0, "magnetic_order": "ferromagnetic", "kind_of_order_is_decided_in_this_method": false}, "notes_on_the_results": {"notes": ["The remaining notes are on the crystal's structure and ground state.", "The ground state's moments on plutonium are the spins alone, without the orbital moments that spin–orbit coupling brings. The real moments on plutonium, and their order, may be quite different, or they may vanish.", "The magnetic order is undecided, since the lowest states are too close to rank with confidence."]}, "run_times": {"this_property": ["Our DFT code, r²SCAN+rVV10 single point with Bader charges (9 atoms, 216 k-points, spin-polarised): 66 s on 16 vCPUs (Intel Xeon)."]}}